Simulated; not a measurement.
{"formula": "HfAgIn", "space_group": "Pmmn", "property": "orbital make-up of the electronic states", "method": {"name": "r²SCAN, with Löwdin's projections of the states", "program": "our DFT code", "known_error": "In our tests on 61 crystals, our DFT code and VASP agreed within 0.05 eV on a centre and 1 point on a share nine times in ten, but another choice of orbitals often changes a share by 10 to 60% of itself, and typically moves a centre by 0.1 eV, or by 0.3 for an early metal's d and 0.7 for a metal's p."}, "notes": ["Our DFT code projects the states on free atoms' orbitals, made orthogonal by Löwdin's method, and our own script averages over energy, so counts and shares are approximate.", "A shell's centre is the mean energy of the middle 80% of its filled states, over all its element's atoms, and its marks are the means around their 10% and 90% points. Its count includes its share of the bonds, so a formally empty shell has one too.", "Energies are from the Fermi level, and states are counted down to −12 eV, or −17 for Hf 5d, In 5s and In 5p. A shell may have gaps between its marks, so its centre is a mean and needn't be a level. Weight in a distant band can pull a mark far out, and the centre too.", "Densities of states are of both spins, and are converged to about 5%, except beside narrow peaks and in dips. Those at the Fermi level are averaged over about 0.1 eV, so beside a steep edge they take in its tail.", "The rest of the states lies in shells that aren't named, such as most elements' outer s, or in no orbital, as between the atoms. Most metals' empty p shells aren't projected on, so their neighbours' counts and shares take in part of that weight.", "These states are calculated without spin–orbit coupling, which would split Hf 5d and In 5p."], "structure": {"origin_choice": 2, "cell": {"a": 3.229, "b": 4.541, "c": 8.36}, "sites": [["Hf", "2a", 0.25, 0.25, 0.1017], ["Ag", "2b", 0.25, 0.75, 0.5536], ["In", "2a", 0.25, 0.25, 0.7454]], "relaxed_in": "r²SCAN", "starting_structure": "a calculated one from the Alexandria database"}, "values": {"filled_shells": {"Hf 5d": {"electrons_per_atom": 3.0, "centre_eV": -1.67, "lower_mark_eV": -5.0, "upper_mark_eV": -0.3}, "Ag 4d": {"electrons_per_atom": 9.8, "centre_eV": -5.06, "lower_mark_eV": -6.1, "upper_mark_eV": -3.9}, "In 5s": {"electrons_per_atom": 1.2, "centre_eV": -6.26, "lower_mark_eV": -8.3, "upper_mark_eV": -2.3}, "In 5p": {"electrons_per_atom": 2.5, "centre_eV": -2.9, "lower_mark_eV": -6.4, "upper_mark_eV": -0.6}}, "states_at_the_fermi_level_per_eV_per_atom": 0.6, "mean_states_per_eV_per_atom_in_ranges_from_the_fermi_level": {"−1.5 to 0 eV": 0.64, "−0.3 to 0 eV": 0.63, "0 to 0.3 eV": 0.56, "0 to 1.5 eV": 0.42}, "shares_at_the_fermi_level_percent": {"Hf 5d": 66, "In 5p": 20, "Ag 4d": 3, "In 5s": 2, "the rest": 8}, "states_at_the_fermi_level_per_eV_per_atom_of_its_element": {"Hf 5d": 1.19, "Ag 4d": 0.054, "In 5s": 0.039, "In 5p": 0.36}}, "ground_state": {"method": "r²SCAN", "program": "our DFT code", "energy_above_hull_meV_per_atom": 42, "magnetic_order": "none"}, "notes_on_the_results": {"notes": ["Within 1.5 eV of the Fermi level the density of states, per eV and atom and averaged over about 0.1 eV, is highest (0.77) at −1.40 eV. It stays above half of that from −1.98 to +0.78 eV, which reaches beyond those 1.5 eV. Within 1.5 eV of the Fermi level it is lowest (0.24) at +1.00 eV."]}, "run_times": {"this_property": ["Our DFT code, r²SCAN single point with density of states (6 atoms, 440 k-points, 2,400-point k-mesh for the density of states): 40 s on 16 vCPUs (Intel Xeon)."]}}